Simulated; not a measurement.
{"conductor": "Al3Ti (D022)", "space_group": "I4/mmm (139)", "shape": "a free-standing wire along [100]", "atoms_in_the_bare_cut's_repeat": "Al36Ti12", "nominal_diameter_nm_at_r²SCAN's_lattice": 1.58, "series": ["The wires of Al3Ti (D022) along [100]"], "about": "The ballistic conductance counts the channels that are open along the current, with the atoms at rest. It's the most that this perfect periodic structure could pass, with ideal contacts, and isn't a resistivity: a real line conducts far less once it's longer than a mean free path, and roughness can scatter its surface's states most.", "method": "Plane-wave PAW DFT in VASP, in r²SCAN, PBEsol and RPBE, at 450 eV, with the datasets Al and Ti_pv, about 11 Å of vacuum and no dipole correction. The structure is r²SCAN's, and in PBEsol and RPBE it's scaled evenly to that method's own bulk volume, without being relaxed again. The self-consistent run, which gives the work function, has a Gaussian smearing of 0.06 eV, and k-points that span 60 Å or more. In its fixed potential we took the bands and their slopes at 51 k-points in r²SCAN, on a mesh that is 3 times as fine near the Fermi level. Our own script then continued each level linearly across its cell of that mesh, found the chemical potential at 300 K, and averaged the number of open channels over the electrons' energies. The bulk's values are calculated likewise, along the same direction. The nominal diameter and cross-section are those of a cylinder that holds the conductor's atoms at the bulk's mean volume for an atom. The excess energy is at 0 K, over as much of the bulk crystal as its atoms make. 1 fΩ m² is 10⁻¹⁵ Ω m², and one quantum is 77.5 µS.", "structure_found_by": "Of the round cuts of about this diameter through the crystal, we took the one that breaks the fewest bonds for its girth and keeps near the formula, by a count of bonds and not by DFT. It keeps r²SCAN's bulk lattice along its axis, in the shortest repeat. PBEsol relaxed all its atoms, both as cut and from a shaken start with no symmetry. The shaken one ended no lower, to within 13 meV, so r²SCAN then relaxed the other. Longer repeats and other packings weren't searched, so it needn't be the lowest form, and a real wire might reconstruct or break up. r²SCAN's relaxation has 0.1 eV of smearing, and k-points that span 80 Å or more. With those it also tried a start with parallel moments and one with mixed signs. The cell is 0.130 eV lower with moments, so it was relaxed again with them, and the other methods start from those. Each method's final run also started from larger moments, whose state is taken, with no further relaxation, if it's over 3 meV lower. Another magnetic order may be lower still.", "tests": "Our sums gave free electrons' exact conductance within 1% in one, two and three dimensions, but they can miscount at a node or a small gap, usually upwards, unless the mesh there is very fine. Several metals' bulk conductances are within about 1% of those that a second code, our DFT code, gave by another method, and CoSi's and CuAl2's within 3%. A finer mesh moved most tested bulks' by at most about 1%. In six wires, of Cu, Ru, Mo, NiAl, CoSi and NbAs, a cutoff of 600 eV, 5 Å more vacuum or denser k-points in the self-consistent run moved r²SCAN's conductance by at most 1.3%, its excess energy by 0.2% and its work function by 0.09 eV (2%). Two other settings matter more. ", "lab_check": "The conductance hasn't been checked against measurements. The work functions missed our check, on 24 clean faces of ten elements, in films of 1.5 nm or more, against Derry, Kern and Worth's recommended values (as arXiv:1902.07811 quotes them). On average r²SCAN's were 0.28 eV (5.9%) off, PBEsol's 0.20 eV (4.2%) and RPBE's 0.41 eV (8.7%), mostly too low, where our mark was 5%. Their changes between faces were 38 to 43% off, against a mark of 35%, though about 89% had the right sign.", "doubts": ["Some of these results are doubtful; see the notes after them."], "results": {"r²SCAN": {"ballistic_conductance_along": {"[100]": {"in_quanta_of_2e2_over_h": 8.27, "per_area_of_the_cross_section_per_fOhm_m2": 0.326, "the_bulk's_per_fOhm_m2": 0.551, "over_the_bulk's": 0.592, "quanta_with_the_chemical_potential_shifted_by_eV": {"-0.2": 8.35, "-0.1": 8.85, "+0.1": 9.47, "+0.2": 8.92}, "percent_in_the_up_spin": 50, "conductivity_over_the_bulk's_if_all_states_had_one_lifetime": 0.281}}, "density_of_states_at_the_chemical_potential_per_eV_and_atom_of_the_conductor": 0.518, "the_bulk's_density_of_states": 0.395, "work_function_eV": 4.07, "excess_energy_eV_per_atom": 0.53, "excess_energy_per_nominal_surface_J_m2": 2.15, "moments_in_the_atoms'_spheres_muB": {"least": -0.18, "most": 0.97, "sum": 3.36}}, "PBEsol": {"lengths_scaled_by": 0.999, "ballistic_conductance_along": {"[100]": {"in_quanta_of_2e2_over_h": 9.4, "per_area_of_the_cross_section_per_fOhm_m2": 0.372, "the_bulk's_per_fOhm_m2": 0.55, "over_the_bulk's": 0.677, "quanta_with_the_chemical_potential_shifted_by_eV": {"-0.2": 8.87, "-0.1": 8.76, "+0.1": 8.9, "+0.2": 9.31}, "percent_in_the_up_spin": 52, "conductivity_over_the_bulk's_if_all_states_had_one_lifetime": 0.294}}, "density_of_states_at_the_chemical_potential_per_eV_and_atom_of_the_conductor": 0.677, "the_bulk's_density_of_states": 0.424, "work_function_eV": 4.08, "excess_energy_eV_per_atom": 0.538, "excess_energy_per_nominal_surface_J_m2": 2.18, "moments_in_the_atoms'_spheres_muB": {"least": -0.04, "most": 0.33, "sum": 1.41}}, "RPBE": {"lengths_scaled_by": 1.0133, "ballistic_conductance_along": {"[100]": {"in_quanta_of_2e2_over_h": 9.22, "per_area_of_the_cross_section_per_fOhm_m2": 0.355, "the_bulk's_per_fOhm_m2": 0.537, "over_the_bulk's": 0.661, "quanta_with_the_chemical_potential_shifted_by_eV": {"-0.2": 8.97, "-0.1": 9.41, "+0.1": 9.26, "+0.2": 9.0}, "percent_in_the_up_spin": 52, "conductivity_over_the_bulk's_if_all_states_had_one_lifetime": 0.304}}, "density_of_states_at_the_chemical_potential_per_eV_and_atom_of_the_conductor": 0.629, "the_bulk's_density_of_states": 0.438, "work_function_eV": 3.95, "excess_energy_eV_per_atom": 0.467, "excess_energy_per_nominal_surface_J_m2": 1.84, "moments_in_the_atoms'_spheres_muB": {"least": -0.07, "most": 0.51, "sum": 1.98}}}, "agreement_on_the_conductance_per_area": {"[100]": {"range_across_methods_as_percent_of_their_mean": 13, "it_is": "below the bulk's in every method"}}, "inside_the_wire": {"about": "In r²SCAN. The shares of the conductance along [100] weigh each state by its projections on the atoms' spheres, which favour d orbitals.", "a_bond_joins_atoms_of_the_ideal_cut_within_A": 3.24, "percent_of_the_bulk's_bonds_lost": 18, "mean_change_in_a_bond's_length_percent": -0.8, "widest_distance_across_between_nuclei_A": 14.7, "percent_of_atoms_that_lost_a_bond": 54, "percent_of_the_conductance_on_those": 50}, "structure_in_r²SCAN": {"repeat_A": [[3.8223, 0.0, 0.0]], "currents'_directions": {"[100]": [1.0, 0.0, 0.0]}, "atoms_A": [["Ti", 0.0, 6.139, 11.431], ["Al", 1.911, 8.032, 11.431], ["Al", 1.911, 6.137, 13.555], ["Al", 1.911, 6.137, 9.307], ["Al", 1.911, 4.228, 11.431], ["Al", 0.0, 8.044, 13.566], ["Al", 0.0, 8.045, 9.297], ["Al", 0.0, 4.227, 13.557], ["Al", 0.0, 4.227, 9.305], ["Ti", 0.0, 9.926, 11.432], ["Al", 1.911, 9.96, 13.548], ["Al", 1.911, 9.96, 9.316], ["Ti", 0.0, 2.337, 11.431], ["Al", 0.0, 6.134, 7.204], ["Al", 0.0, 6.133, 15.658], ["Ti", 1.911, 8.048, 7.19], ["Ti", 1.911, 8.048, 15.672], ["Al", 1.911, 2.292, 13.514], ["Al", 1.911, 2.292, 9.348], ["Ti", 1.911, 4.229, 7.203], ["Ti", 1.911, 4.229, 15.659], ["Al", 1.911, 11.841, 11.432], ["Al", 0.0, 10.001, 15.676], ["Al", 0.0, 10.003, 7.188], ["Al", 0.0, 11.883, 13.556], ["Al", 0.0, 11.884, 9.308], ["Al", 0.0, 2.24, 7.246], ["Al", 0.0, 2.24, 15.617], ["Al", 1.911, 0.41, 11.431], ["Al", 0.0, 0.363, 13.488], ["Al", 0.0, 0.363, 9.374], ["Al", 1.911, 6.115, 17.685], ["Al", 1.911, 6.117, 5.177], ["Al", 0.0, 8.085, 17.718], ["Al", 0.0, 8.087, 5.146], ["Al", 0.0, 4.131, 17.688], ["Al", 0.0, 4.132, 5.174], ["Ti", 1.911, 11.864, 7.216], ["Ti", 1.911, 11.862, 15.648], ["Al", 1.911, 10.049, 17.668], ["Al", 1.911, 10.05, 5.196], ["Ti", 0.0, 13.742, 11.433], ["Ti", 1.911, 0.38, 7.321], ["Ti", 1.911, 0.38, 15.54], ["Al", 1.911, 13.719, 13.489], ["Al", 1.911, 13.72, 9.378], ["Al", 1.911, 2.166, 17.601], ["Al", 1.911, 2.166, 5.262]], "their_moments_muB": [-0.08, 0.0, 0.0, 0.0, 0.0, 0.0, 0.0, 0.0, 0.0, 0.05, 0.0, 0.0, 0.03, 0.0, 0.0, -0.05, -0.05, -0.01, -0.01, -0.17, -0.17, 0.0, 0.0, 0.0, -0.01, -0.01, -0.01, -0.01, 0.02, -0.02, -0.02, 0.0, 0.0, -0.01, -0.01, 0.0, 0.0, 0.7, 0.7, 0.02, 0.02, 0.63, 0.99, 0.99, 0.01, 0.01, -0.01, -0.01]}, "notes_on_the_results": {"doubts": ["It has moments in r²SCAN, unlike the bulk in these runs. r²SCAN tends to overestimate a metal's moments, so they may be too large or spurious.", "The methods differ by over half on the largest moment, which is part of their spread."]}, "run_times": ["r²SCAN relaxation of a bulk crystal, in VASP, 2 runs (4 atoms): 65 to 144 s each on 16 vCPUs (AMD EPYC).", "r²SCAN bands of a bulk crystal, in VASP (4 atoms): 1,360 s on 32 vCPUs (Intel Xeon).", "PBEsol relaxation of a bulk crystal, in VASP, 2 runs (4 atoms): 24 to 29 s each on 16 vCPUs (AMD EPYC, Intel Xeon).", "PBEsol bands of a bulk crystal, in VASP (4 atoms): 480 s on 32 vCPUs (AMD EPYC).", "RPBE relaxation of a bulk crystal, in VASP, 2 runs (4 atoms): 26 to 50 s each on 16 vCPUs (AMD EPYC).", "RPBE bands of a bulk crystal, in VASP (4 atoms): 1,020 s on 32 vCPUs (AMD EPYC).", "PBEsol relaxation of a wire, in VASP, 2 runs (48 atoms): 1,282 to 1,323 s each on 32 vCPUs (AMD EPYC).", "r²SCAN relaxation of a wire, in VASP, 2 runs (48 atoms): 3,656 to 9,762 s each on 32 vCPUs (AMD EPYC).", "r²SCAN single point of a wire, in VASP, 3 runs (48 atoms): 1,492 to 6,147 s each on 32 vCPUs (AMD EPYC).", "r²SCAN bands of a wire, in VASP (48 atoms): 9,300 s on 32 vCPUs (AMD EPYC).", "r²SCAN single point of a bulk crystal, in VASP (4 atoms): 206 s on 16 vCPUs (AMD EPYC).", "PBEsol bands of a wire, in VASP (48 atoms): 6,469 s on 32 vCPUs (AMD EPYC).", "PBEsol single point of a wire, in VASP (48 atoms): 1,152 s on 32 vCPUs (AMD EPYC).", "PBEsol single point of a bulk crystal, in VASP (4 atoms): 99 s on 16 vCPUs (AMD EPYC).", "RPBE bands of a wire, in VASP (48 atoms): 5,299 s on 32 vCPUs (AMD EPYC).", "RPBE single point of a wire, in VASP (48 atoms): 1,051 s on 32 vCPUs (AMD EPYC).", "RPBE single point of a bulk crystal, in VASP (4 atoms): 77 s on 16 vCPUs (AMD EPYC)."]}